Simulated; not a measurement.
{"formula": "PbAs2O6", "space_group": "P-31m", "property": "point defect", "of": {"defect": "Tl on Pb's site"}, "method": {"name": "r²SCAN supercell at one k-point, searched from several starting structures in PBEsol, corrected for its size, and set against HSE06's band edges", "program": "VASP 6.6.1, with our DFT code for the band edges and the permittivity, and pydefect 0.10.1 for the correction", "known_error": "Twenty-four acceptors' levels were 0.26 eV from measured ones on average, and mostly too deep; formation energies were 0.5 eV off for Schottky and Frenkel pairs, nearly all in halides, and a like calculation of neutral oxygen vacancies was 0.8 eV off."}, "notes": ["Charges from +1 to −1 were calculated, in a supercell of 72 atoms whose images lie 9.8 Å apart. There, at one mean-value k-point, away from Γ, VASP relaxed eight defect structures with PBEsol, and then, with r²SCAN, the best at each charge that the defect held. A relaxation stops, often at its first step in the second functional, once it is predicted to gain under 4 meV more in the first or 8 meV in the second, and that gain is counted. One that runs out of steps may have up to 50 meV left. The size correction (after Kumagai and Oba) uses a static permittivity of 15 to 26 by axis.", "Spin–orbit coupling is left out, and could move a level in the 6p shell of Tl by half an eV or more, though hardly one in its 6s shell.", "Only the nearest neighbours are listed, so longer bonds may be left out. In such a compound of Pb, HSE06's gap may be too wide as well as too narrow, and the levels' depths err with it. The edges' error also passes into the formation energies of charged states, and of those with a shallow or localised carrier.", "The remaining notes are on the crystal's structure and ground state.", "The gap in r²SCAN is typically 20 to 30% too narrow, by our tests.", "With spin–orbit coupling a gap in r²SCAN is usually too narrow, so it needn't be nearer the real one than the gap without."], "caution": "Some of these results are doubtful; see the notes after them.", "structure": {"cell": {"a": 4.889, "c": 5.528}, "sites": [["Pb", "1a", 0, 0, 0], ["As", "2d", "1/3", "2/3", 0.5], ["O", "6k", 0.3841, 0, 0.3127]], "relaxed_in": "r²SCAN", "starting_structure": "a calculated one from the Materials Project"}, "values": {"host_band_gap_eV": 3.86, "stable_charges": [1, 0, -1], "transition_levels": [{"charges": "+1/0", "above_valence_band_eV": 1.01, "below_conduction_band_eV": 2.85}, {"charges": "0/-1", "above_valence_band_eV": 1.44, "below_conduction_band_eV": 2.42}], "formation_energy_with_fermi_level_at_valence_band_top_eV": {"+1": -0.32, "0": 0.69, "-1": 2.12}, "formation_energy_with_fermi_level_in_mid_gap_eV": 0.19, "growth_for_these_energies": {"favours_the_defect": "most", "chemical_potentials_from_elements_at_0_K_eV": {"Tl": -1.38, "Pb": -2.79}, "in_equilibrium_with": ["solid TlAs₂O₆ from OQMD"]}, "unpaired_electrons": {"+1": 0, "0": 1, "-1": 0}, "capture_of_a_carrier": {"charge_before": 0, "captures": "electron", "zero_phonon_line_eV": 2.42, "relaxation_energy_eV": 0.68, "mean_phonon_energy_meV": 66, "huang_rhys_factor": 10.3, "classical_barrier_to_nonradiative_capture_eV": 1.11, "emission_peak_if_radiative_eV": 1.74, "emission_width_at_300_K_eV": 0.54}}, "ground_state": {"method": "r²SCAN", "program": "our DFT code", "energy_above_hull_meV_per_atom": 0, "magnetic_order": "none"}, "notes_on_the_results": {"notes": ["Aligned by the mean electrostatic potential, HSE06's valence-band top lies 0.49 eV below r²SCAN's, and its conduction-band bottom 0.39 eV above r²SCAN's, whose gap is 2.99 eV with the supercell's settings. These values leave out spin–orbit coupling, which narrows the ground state's gap by 0.17 eV. Unless it is said below, a deep level stays put while those edges move, so its depth changes by that edge's shift.", "At a charge of −1, it has 6 O at 2.61 Å, where Pb had 6 O at 2.55 Å. At a charge of 0, with one unpaired electron and 44% of the atoms' spin on one Tl, it has 6 O at 2.53 Å, where Pb had 6 O at 2.55 Å. At a charge of +1, it has 6 O at 2.44 Å, where Pb had 6 O at 2.55 Å.", "At a charge of 0 the defect can capture an electron from the conduction-band bottom, which frees 2.42 eV. The atoms then move, by 1.8 amu^½ Å in mass-weighted distance, and give 0.68 eV to phonons, so the emission peaks at 1.74 eV. Of that relaxation, 0.32 eV is the correction for the cell's size, mostly for the ions' polarisation beyond it. The motion and its forces are only those within the cell. By the forces that set off that motion, the phonons' mean energy is 66 meV, and so the Huang–Rhys factor is 10. That makes the band 0.50 eV wide at half its height in the cold, and 0.54 eV at 300 K. The two states' parabolas cross 1.1 eV up, which is the classical barrier to capture without light. Any error in HSE06's gap passes into these energies. Stiff modes rule the phonons' mean energy, so the Huang–Rhys factor is a lower bound. The electron is taken from its band's edge, though by this method it first traps itself in this crystal, by 0.31 eV, which would lower the zero-phonon line by as much. In our tests in GaN, this method's emission peaks were 0.15 to 0.9 eV too low.", "O₂ is taken as no richer than at 1000 K and 1 bar, and all else is at 0 K. With the Fermi level less than 0.32 eV above the valence-band top, or less than 1.74 eV below the conduction-band bottom, its energy is below zero, so it would form until it had pushed the Fermi level back."]}, "run_times": {"this_property": ["Our DFT code, r²SCAN single point (9 atoms, 81 k-points): 6 s on 4 vCPUs (Intel Xeon).", "Our DFT code, HSE06 single point with band energies (9 atoms, 4×4×4 k-mesh, bands at 1 k-point): 9 s on 16 vCPUs (Intel Xeon).", "Our DFT code, r²SCAN single point with band energies (9 atoms, 6×6×6 k-mesh, bands at 4 k-points): 6 s on 4 vCPUs (Intel Xeon).", "Our DFT code, r²SCAN DFPT Γ-point phonons, permittivity and Born charges with their ground state (9 atoms, 81 k-points, further k-points of its own for the field's response): 8 s on 16 vCPUs (AMD EPYC).", "pydefect, finite-size charge corrections, 10 runs: 3 to 4 s each on 4 vCPUs (Intel Xeon), summing to 34 s.", "Its runs, timed or not, include those on the perfect crystal, and any on an element, but not those behind its hull of competing phases."]}}